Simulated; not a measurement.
{"material": "Fm-3m Ag(111) on P6₃/mmc Pr(0001)", "family": "joints between two conductors", "design": {"substrate": "Pr", "film": "Ag", "fit": 1}, "method": "One abrupt interface between two stoichiometric slabs in vacuum, at 0 K, with the film strained to the substrate. Indices are on the axes of each space group's standard setting. Each crystal was relaxed beforehand in r²SCAN+rVV10 in VASP. The learned potential PET-MAD ranked its faces and endings, and with D3 chose the arrangement, and but for magnetic metals and some other magnets set the film's thinning and inner displacements and each slab's far face, which DFT holds as they are. r²SCAN+rVV10 in our DFT code (PAW, 480 eV, dipole correction) relaxed up to 6 Å on each side of the interface, and the same atoms of each slab alone, for up to three pairs of endings. The values are those of the pair with the highest work of separation less the cost of its two cuts, which is the potential's less what the bare slabs gain in DFT.", "check_against_measurements": {"summary": "The works were compared with published values for 30 pairs. The 6 pairs of solid elements, whose values rest on estimated surface energies, were 0.27 J/m² off (root mean square), but the 24 of a metal on a carbide, nitride or boride, mostly measured as liquid drops and then raised by 28% (the median by which the solid metals' calculated surface energies exceed their liquids' measured surface tensions), were 1.3 J/m² too high on average, and their differences hardly beat predicting none (1.15 against 1.26 J/m²). The work functions of 41 faces, nearly all of elements, were 0.31 eV off, and 0.11 eV too low on average. Works between other compounds, and the distance, are unchecked. About a fifth of the library was added after this comparison: most of its magnets, ordered alloys and semimetals, every crystal of over 24 atoms, and those with Pr, Nd or a noble gas.", "properties": {"work of separation": {"bar": "missed, with an error in a change of 1.18 J/m², against a bar of 0.45 and 1.44 for predicting no change", "least_change_taken_as_resolved": "1.45 J/m²"}, "contact potential": {"bar": "missed, with an error in a change of 0.41 eV, against a bar of 0.30 and 0.82 for predicting no change", "least_change_taken_as_resolved": "0.45 eV"}}}, "warnings": ["The 4f electrons of Pr are held in the core, as for a trivalent atom, by pslibrary's PAW files with an added f projector that was set by agreement with VASP.", "Nothing tests whether the two crystals would react, or whether this interface could be grown. Other faces, endings or oxygen contents can give very different values."], "caution": "Some of these results are doubtful; see the notes after them.", "substrate": {"formula": "Pr", "space_group": "P6_3/mmc", "lattice_lengths_A": [3.727, 3.727, 11.948], "face": "(0001)", "cells_in_the_ending": 1, "outer_planes_before_relaxing": "Pr, Pr at 3.0 Å", "bare_work_function_eV": 3.38}, "film": {"formula": "Ag", "space_group": "Fm-3m", "lattice_lengths_A": [4.083, 4.083, 4.083], "face": "(111)", "cells_in_the_ending": 1, "outer_planes_before_relaxing": "Ag, Ag at 2.4 Å", "note": "The lattice lengths are the unstrained crystal's, and the bare levels the strained film's.", "bare_work_function_eV": 4.53}, "fit": "12 cells of Ag(111) on 7 of Pr(0001), with [1-21] along [5-4-10], in 84.2 Å² and 88 atoms; the film is strained by −1.4% and −1.4% in the plane and +1.2% along its normal", "values": {"work_of_separation_J_per_m2": 2.23, "shortest_distance_across_A": 2.98, "contact_potential_eV": 1.15}, "standard_errors": {}, "definitions": {"work_of_separation_J_per_m2": "The energy to part the interface into two relaxed slabs, with the film still strained.", "shortest_distance_across_A": "The shortest distance between an atom of the substrate and one of the film.", "contact_potential_eV": "The film's work function less the substrate's, on the bare faces that join."}, "search": ["the learned potential PET-MAD, with D3's dispersion, relaxed 32 placings, and has a work of separation of 2.14 J/m² for this one", "Pr ends, before relaxing and in one cell of its face, in Pr, Pr at 3.0 Å", "the potential has no spin, and was given La in place of Pr"], "other_endings": [], "bonding": "shortest distance across 2.98 Å (Ag–Pr, the film's atom first); contacts within 1.17 times their covalent radii and 0.7 Å of both atoms' shortest: Ag–Pr 24.9 per nm² at 2.98–3.63 Å", "structure": {"cell_A": [[-1.864, 9.683, 0.0], [-7.454, -6.456, 0.0], [0.0, 0.0, 34.56]], "symbols": "Pr Pr Pr Pr Pr Pr Pr Pr Pr Pr Pr Pr Pr Pr Pr Pr Pr Pr Pr Pr Pr Pr Pr Pr Pr Pr Pr Pr Ag Ag Ag Ag Ag Ag Ag Ag Ag Ag Ag Ag Ag Ag Ag Ag Ag Ag Ag Ag Ag Ag Ag Ag Ag Ag Ag Ag Ag Ag Ag Ag Ag Ag Ag Ag Ag Ag Ag Ag Ag Ag Ag Ag Ag Ag Ag Ag Ag Ag Ag Ag Ag Ag Ag Ag Ag Ag Ag Ag", "substrate_atoms": 28, "positions_from_the_learned_potential_A": [[-5.59, -1.08, 6.87], [-5.58, -3.24, 9.66], [-3.65, -2.73, 12.78], [-6.43, 5.41, 15.43], [-7.45, 2.15, 6.87], [-7.44, -0.01, 9.66], [-5.53, 0.51, 12.78], [-6.42, -1.07, 15.33], [-3.72, 2.15, 6.87], [-3.72, -0.01, 9.66], [-1.8, 0.53, 12.78], [-2.74, -1.08, 15.33], [-5.59, 5.37, 6.87], [-5.58, 3.22, 9.66], [-3.68, 3.73, 12.82], [-4.58, 2.12, 15.4], [-7.45, -4.31, 6.87], [-9.31, 3.22, 9.66], [-7.38, 3.74, 12.85], [-8.35, 2.14, 15.37], [-1.86, 5.37, 6.87], [-1.85, 3.22, 9.66], [-7.38, -2.74, 12.76], [-0.86, 2.17, 15.32], [-1.86, -1.08, 6.87], [-3.72, 6.45, 9.66], [-1.8, 6.96, 12.75], [-2.66, 5.38, 15.34], [-1.63, 1.72, 27.69], [-1.93, 3.34, 25.3], [-7.84, -3.66, 22.92], [-1.64, 1.73, 20.49], [-1.99, 3.4, 18.05], [-5.35, -1.51, 27.69], [-5.66, 0.11, 25.3], [-4.11, -0.43, 22.92], [-5.36, -1.51, 20.49], [-5.59, 0.15, 18.07], [-6.28, -4.2, 27.69], [-6.59, -2.58, 25.3], [-5.04, -3.12, 22.92], [-6.33, -4.18, 20.57], [-6.66, -2.67, 18.04], [-9.08, 2.8, 27.69], [-7.52, -5.27, 25.3], [-7.84, 3.88, 22.92], [-9.09, 2.79, 20.54], [-7.5, -5.37, 18.11], [-2.56, -0.97, 27.69], [-2.87, 0.65, 25.3], [-1.32, 0.11, 22.92], [-2.56, -0.97, 20.47], [-2.83, 0.68, 18.02], [-5.35, 6.02, 27.69], [-3.8, -2.04, 25.3], [-4.11, 7.1, 22.92], [-5.36, 6.05, 20.58], [-3.89, -2.08, 18.07], [-6.28, 3.34, 27.69], [-6.59, 4.95, 25.3], [-5.04, 4.41, 22.92], [-6.28, 3.32, 20.64], [-6.65, 4.9, 18.34], [-2.56, 6.56, 27.69], [-2.87, 8.18, 25.3], [-8.77, 1.19, 22.92], [-2.54, 6.57, 20.5], [-2.86, 8.13, 18.05], [-3.49, 3.87, 27.69], [-3.8, 5.49, 25.3], [-2.25, 4.95, 22.92], [-3.46, 3.9, 20.57], [-3.9, 5.52, 18.15], [-4.42, 1.18, 27.69], [-4.73, 2.8, 25.3], [-3.18, 2.26, 22.92], [-4.4, 1.16, 20.54], [-4.72, 2.87, 18.28], [-7.22, 0.65, 27.69], [-7.52, 2.26, 25.3], [-5.98, 1.72, 22.92], [-7.21, 0.62, 20.54], [-7.44, 2.24, 18.24], [-8.15, -2.04, 27.69], [-8.46, -0.43, 25.3], [-6.91, -0.97, 22.92], [-8.15, -2.04, 20.48], [-8.41, -0.41, 18.03]], "relaxed_positions_A": [[-5.59, -1.08, 6.87], [-5.58, -3.24, 9.66], [-3.6, -2.33, 12.62], [-6.39, 5.72, 15.65], [-7.45, 2.15, 6.87], [-7.44, -0.01, 9.66], [-5.45, 0.9, 12.63], [-6.4, -0.76, 15.59], [-3.72, 2.15, 6.87], [-3.72, -0.01, 9.66], [-1.72, 0.91, 12.63], [-2.69, -0.77, 15.55], [-5.59, 5.37, 6.87], [-5.58, 3.22, 9.66], [-3.62, 4.12, 12.68], [-4.53, 2.43, 15.64], [-7.45, -4.31, 6.87], [-9.31, 3.22, 9.66], [-7.33, 4.14, 12.71], [-8.31, 2.46, 15.61], [-1.86, 5.37, 6.87], [-1.85, 3.22, 9.66], [-7.34, -2.33, 12.64], [-0.83, 2.48, 15.61], [-1.86, -1.08, 6.87], [-3.72, 6.45, 9.66], [-1.73, 7.35, 12.61], [-2.64, 5.69, 15.59], [-1.55, 1.9, 27.93], [-1.86, 3.52, 25.54], [-7.76, -3.48, 23.16], [-1.58, 1.94, 20.74], [-1.96, 3.67, 18.3], [-5.28, -1.33, 27.93], [-5.58, 0.29, 25.54], [-4.04, -0.25, 23.16], [-5.3, -1.3, 20.74], [-5.56, 0.41, 18.34], [-6.21, -4.02, 27.93], [-6.52, -2.4, 25.54], [-4.97, -2.94, 23.16], [-6.27, -3.98, 20.83], [-6.62, -2.4, 18.29], [-9.0, 2.98, 27.93], [-7.45, -5.09, 25.54], [-7.76, 4.06, 23.16], [-9.03, 3.0, 20.8], [-7.49, -5.12, 18.37], [-2.48, -0.79, 27.93], [-2.79, 0.83, 25.54], [-1.24, 0.29, 23.16], [-2.5, -0.75, 20.71], [-2.81, 0.96, 18.24], [-5.28, 6.21, 27.93], [-3.72, -1.86, 25.54], [-4.04, 7.28, 23.16], [-5.29, 6.26, 20.82], [-3.86, -1.8, 18.28], [-6.21, 3.52, 27.93], [-6.52, 5.13, 25.54], [-4.97, 4.59, 23.16], [-6.23, 3.54, 20.88], [-6.63, 5.16, 18.56], [-2.48, 6.74, 27.93], [-2.79, 8.36, 25.54], [-8.7, 1.37, 23.16], [-2.48, 6.79, 20.74], [-2.84, 8.4, 18.24], [-3.41, 4.05, 27.93], [-3.72, 5.67, 25.54], [-2.17, 5.13, 23.16], [-3.41, 4.11, 20.82], [-3.88, 5.8, 18.39], [-4.34, 1.36, 27.93], [-4.65, 2.98, 25.54], [-3.1, 2.44, 23.16], [-4.34, 1.38, 20.78], [-4.69, 3.14, 18.53], [-7.14, 0.83, 27.93], [-7.45, 2.44, 25.54], [-5.9, 1.9, 23.16], [-7.15, 0.83, 20.78], [-7.41, 2.49, 18.48], [-8.07, -1.86, 27.93], [-8.38, -0.25, 25.54], [-6.83, -0.79, 23.16], [-8.09, -1.82, 20.73], [-8.38, -0.15, 18.25]], "largest_force_eV_per_A": 0.046}, "notes_on_the_results": {"warnings": ["The joined cell has rearranged, moving an atom of Pr in Pr by 1.3 Å, and another search could end elsewhere.", "Alone, the slab of Pr has rearranged, moving an atom of Pr by 3.8 Å. Its bare levels are that slab's, and the work is measured against it."]}, "run_times": ["structure search with the learned potential PET-MAD and D3 (88 atoms): 145 s on 16 vCPUs (AMD EPYC).", "r²SCAN+rVV10 relaxation of a slab in our DFT code, 2 runs (60 to 88 atoms): 33 to 531 s each on 16 vCPUs (Intel Xeon).", "r²SCAN+rVV10 single point of a slab in our DFT code, 2 runs (60 to 88 atoms): 152 to 227 s each on 16 vCPUs (AMD EPYC, Intel Xeon).", "r²SCAN+rVV10 relaxation of a slab in our DFT code (28 atoms): 158 s on 16 vCPUs (AMD EPYC).", "r²SCAN+rVV10 single point of a slab in our DFT code (28 atoms): 119 s on 16 vCPUs (Intel Xeon)."]}